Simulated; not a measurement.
{"series": "AlN with 8 X on cation sites and 8 Gd on cation sites, in a cell of 48 formula units, stress-free", "what_changes": "the element X", "about": "These values are gathered from the members' own records, and the series may have further members that aren't given here. A pair of members is compared in the methods that have both. The methods disagree on it if two put it in opposite orders, each by more than any stated margin, and it's otherwise too close to tell if one is within that margin. Signs are counted likewise. A percentage is null where the mean size is within the margin. Agreement between methods doesn't show that they're right.", "quantities": [{"quantity": "the rock salt phase's energy over the wurtzite phase's, in meV per formula unit", "methods_and_checks": ["DFT, from structures that the learned potential PET-MAD proposed. Each semilocal functional has its own relaxations, and any other method is a single point on those of r²SCAN+rVV10. Rock salt's cations are always quasi-random. The nearest checks against measurements follow, for r²SCAN+rVV10. The dopant's share past which rock salt is lower than wurtzite, against where it first appears in films: 33% off on 4 values (mark 25%). This missed our marks. It's 49% against 35 to 40% in AlScN, 37% against 58% in ZnMgO, and 19% against 30% in AlCrN."], "members": [{"member": "B", "note": "No value, as the rock salt phase distorted past our own limit of 0.40 Å rms."}, {"member": "In", "r²SCAN+rVV10": 412.9, "r²SCAN": 451.1, "PBEsol": 340.4, "LDA": 338.1, "HSE06": 432.3}, {"member": "Ga", "r²SCAN+rVV10": 450.1, "r²SCAN": 490.4, "PBEsol": 357.2, "LDA": 355.6, "HSE06": 461.8}], "agreement": {"margin": 2.0, "all methods": {"on_each_member's_sign": {"agree": 2, "disagree": 0}, "on_each_pair's_order": {"agree": 1, "disagree": 0}}, "r²SCAN against r²SCAN+rVV10": {"on_each_member's_sign": {"agree": 2, "disagree": 0}, "on_each_pair's_order": {"agree": 1, "disagree": 0}, "mean_difference": 39.2, "mean_absolute_difference_as_percent_of_the_mean_size": 9.1, "mean_absolute_difference_in_changes_between_members_as_percent_of_their_mean_size": 5.6}, "PBEsol against r²SCAN+rVV10": {"on_each_member's_sign": {"agree": 2, "disagree": 0}, "on_each_pair's_order": {"agree": 1, "disagree": 0}, "mean_difference": -82.7, "mean_absolute_difference_as_percent_of_the_mean_size": 19.2, "mean_absolute_difference_in_changes_between_members_as_percent_of_their_mean_size": 54.8}, "LDA against r²SCAN+rVV10": {"on_each_member's_sign": {"agree": 2, "disagree": 0}, "on_each_pair's_order": {"agree": 1, "disagree": 0}, "mean_difference": -84.6, "mean_absolute_difference_as_percent_of_the_mean_size": 19.6, "mean_absolute_difference_in_changes_between_members_as_percent_of_their_mean_size": 53.0}, "HSE06 against r²SCAN+rVV10": {"on_each_member's_sign": {"agree": 2, "disagree": 0}, "on_each_pair's_order": {"agree": 1, "disagree": 0}, "mean_difference": 15.6, "mean_absolute_difference_as_percent_of_the_mean_size": 3.6, "mean_absolute_difference_in_changes_between_members_as_percent_of_their_mean_size": 20.7}}}, {"quantity": "the wurtzite phase's gap, in eV", "methods_and_checks": ["DFT, from structures that the learned potential PET-MAD proposed. Each semilocal functional has its own relaxations, and any other method is a single point on those of r²SCAN+rVV10. The gap counts a defect's level. The nearest checks against measurements follow. The HSE06 gap, against AlScN, AlBN, AlYN and ZnMgO films: 12% off on 13 values (mark 10%); the changes are 39% off; 7 of 8 go the right way. This missed our marks."], "members": [{"member": "B", "r²SCAN+rVV10": 2.64, "r²SCAN": 2.62, "PBEsol": 2.2, "LDA": 2.25, "HSE06": 3.38}, {"member": "In", "r²SCAN+rVV10": 2.55, "r²SCAN": 2.56, "PBEsol": 2.07, "LDA": 2.22, "HSE06": 3.31}, {"member": "Ga", "r²SCAN+rVV10": 3.2, "r²SCAN": 3.22, "PBEsol": 2.64, "LDA": 2.82, "HSE06": 3.96}], "agreement": {"margin": 0.03, "all methods": {"on_each_member's_sign": {"agree": 3, "disagree": 0}, "on_each_pair's_order": {"agree": 2, "disagree": 0, "too_close_to_tell": 1}}, "r²SCAN against r²SCAN+rVV10": {"on_each_member's_sign": {"agree": 3, "disagree": 0}, "on_each_pair's_order": {"agree": 3, "disagree": 0}, "mean_difference": 0.00333, "mean_absolute_difference_as_percent_of_the_mean_size": 0.6, "mean_absolute_difference_in_changes_between_members_as_percent_of_their_mean_size": 6.2}, "PBEsol against r²SCAN+rVV10": {"on_each_member's_sign": {"agree": 3, "disagree": 0}, "on_each_pair's_order": {"agree": 3, "disagree": 0}, "mean_difference": -0.493, "mean_absolute_difference_as_percent_of_the_mean_size": 17.6, "mean_absolute_difference_in_changes_between_members_as_percent_of_their_mean_size": 18.5}, "LDA against r²SCAN+rVV10": {"on_each_member's_sign": {"agree": 3, "disagree": 0}, "on_each_pair's_order": {"agree": 2, "disagree": 0, "too_close_to_tell": 1}, "mean_difference": -0.367, "mean_absolute_difference_as_percent_of_the_mean_size": 13.1, "mean_absolute_difference_in_changes_between_members_as_percent_of_their_mean_size": 9.2}, "HSE06 against r²SCAN+rVV10": {"on_each_member's_sign": {"agree": 3, "disagree": 0}, "on_each_pair's_order": {"agree": 3, "disagree": 0}, "mean_difference": 0.753, "mean_absolute_difference_as_percent_of_the_mean_size": 26.9, "mean_absolute_difference_in_changes_between_members_as_percent_of_their_mean_size": 3.1}}}, {"quantity": "the barrier to uniform reversal by the layered hexagonal structure, in meV per formula unit", "methods_and_checks": ["DFT, from structures that the learned potential PET-MAD proposed. Each semilocal functional has its own relaxations, and any other method is a single point on those of r²SCAN+rVV10. A barrier is its top over the starting state, so it leaves out the larger climb from any lower structure on the way. Barriers have no measured values. The nearest checks against measurements follow, for r²SCAN+rVV10. The steepest slope of a uniform reversal's energy against its polarisation, in stress-free cells, against alloy films' coercive fields: 4.0 times as large on 9 values (mark 50%). This missed our marks. In clamped AlScN it's 6 times. Films switch by nuclei and moving walls. That slope's relative changes, against those of coercive fields: the changes are 39% off; 12 of 14 go the right way. This met our marks."], "members": [{"member": "B", "note": "No value, as the reversed state had 2 of its 24 columns turn back."}, {"member": "In", "r²SCAN+rVV10": 283.3, "r²SCAN": 291.1, "PBEsol": 243.5, "LDA": 247.4, "HSE06": 282.9}, {"member": "Ga", "r²SCAN+rVV10": 290.8, "r²SCAN": 298.8, "PBEsol": 245.9, "LDA": 249.8, "HSE06": 288.4}], "agreement": {"margin": 2.0, "all methods": {"on_each_member's_sign": {"agree": 2, "disagree": 0}, "on_each_pair's_order": {"agree": 1, "disagree": 0}}, "r²SCAN against r²SCAN+rVV10": {"on_each_member's_sign": {"agree": 2, "disagree": 0}, "on_each_pair's_order": {"agree": 1, "disagree": 0}, "mean_difference": 7.9, "mean_absolute_difference_as_percent_of_the_mean_size": 2.8, "mean_absolute_difference_in_changes_between_members_as_percent_of_their_mean_size": 2.7}, "PBEsol against r²SCAN+rVV10": {"on_each_member's_sign": {"agree": 2, "disagree": 0}, "on_each_pair's_order": {"agree": 1, "disagree": 0}, "mean_difference": -42.4, "mean_absolute_difference_as_percent_of_the_mean_size": 14.8, "mean_absolute_difference_in_changes_between_members_as_percent_of_their_mean_size": 68.0}, "LDA against r²SCAN+rVV10": {"on_each_member's_sign": {"agree": 2, "disagree": 0}, "on_each_pair's_order": {"agree": 1, "disagree": 0}, "mean_difference": -38.5, "mean_absolute_difference_as_percent_of_the_mean_size": 13.4, "mean_absolute_difference_in_changes_between_members_as_percent_of_their_mean_size": 68.0}, "HSE06 against r²SCAN+rVV10": {"on_each_member's_sign": {"agree": 2, "disagree": 0}, "on_each_pair's_order": {"agree": 1, "disagree": 0}, "mean_difference": -1.4, "mean_absolute_difference_as_percent_of_the_mean_size": 0.5, "mean_absolute_difference_in_changes_between_members_as_percent_of_their_mean_size": 26.7}}}, {"quantity": "the barrier on the lowest free path found, in meV per formula unit", "methods_and_checks": ["DFT, from structures that the learned potential PET-MAD proposed. Each semilocal functional has its own relaxations, and any other method is a single point on those of r²SCAN+rVV10. A barrier is its top over the starting state, so it leaves out the larger climb from any lower structure on the way. On a free path the rows of atoms needn't reverse in step, so its barrier depends on the cell's size. The main method is r²SCAN+rVV10. The other methods have only the saddle that is highest in the main one. Barriers have no measured values. The nearest checks against measurements follow, for r²SCAN+rVV10. The steepest slope of a uniform reversal's energy against its polarisation, in stress-free cells, against alloy films' coercive fields: 4.0 times as large on 9 values (mark 50%). This missed our marks. In clamped AlScN it's 6 times. Films switch by nuclei and moving walls. That slope's relative changes, against those of coercive fields: the changes are 39% off; 12 of 14 go the right way. This met our marks."], "members": [{"member": "B", "note": "No value, for a reason that its own record gives."}, {"member": "In", "r²SCAN+rVV10": 64.9, "r²SCAN": 58.1, "PBEsol": 64.1, "LDA": 69.3, "HSE06": 55.4}, {"member": "Ga", "r²SCAN+rVV10": 69.4, "r²SCAN": 65.6, "PBEsol": 66.1, "LDA": 69.9, "HSE06": 63.0}], "agreement": {"margin": 2.0, "all methods": {"on_each_member's_sign": {"agree": 2, "disagree": 0}, "on_each_pair's_order": {"agree": 0, "disagree": 0, "too_close_to_tell": 1}}, "r²SCAN against r²SCAN+rVV10": {"on_each_member's_sign": {"agree": 2, "disagree": 0}, "on_each_pair's_order": {"agree": 1, "disagree": 0}, "mean_difference": -5.3, "mean_absolute_difference_as_percent_of_the_mean_size": 7.9, "mean_absolute_difference_in_changes_between_members_as_percent_of_their_mean_size": 66.7}, "PBEsol against r²SCAN+rVV10": {"on_each_member's_sign": {"agree": 2, "disagree": 0}, "on_each_pair's_order": {"agree": 0, "disagree": 0, "too_close_to_tell": 1}, "mean_difference": -2.05, "mean_absolute_difference_as_percent_of_the_mean_size": 3.1, "mean_absolute_difference_in_changes_between_members_as_percent_of_their_mean_size": 55.6}, "LDA against r²SCAN+rVV10": {"on_each_member's_sign": {"agree": 2, "disagree": 0}, "on_each_pair's_order": {"agree": 0, "disagree": 0, "too_close_to_tell": 1}, "mean_difference": 2.45, "mean_absolute_difference_as_percent_of_the_mean_size": 3.6, "mean_absolute_difference_in_changes_between_members_as_percent_of_their_mean_size": 86.7}, "HSE06 against r²SCAN+rVV10": {"on_each_member's_sign": {"agree": 2, "disagree": 0}, "on_each_pair's_order": {"agree": 1, "disagree": 0}, "mean_difference": -7.95, "mean_absolute_difference_as_percent_of_the_mean_size": 11.8, "mean_absolute_difference_in_changes_between_members_as_percent_of_their_mean_size": 68.9}}}, {"quantity": "the polarisation that reverses by the layered hexagonal structure, in μC/cm²", "methods_and_checks": ["DFT, from structures that the learned potential PET-MAD proposed. Each semilocal functional has its own relaxations, and any other method is a single point on those of r²SCAN+rVV10. The nearest checks against measurements follow, for r²SCAN+rVV10. The polarisation, against the remanent one of AlScN, AlBN, AlYN, AlGdN, GaScN and ZnMgO films: 7% off on 15 values (mark 10%); the changes are 37% off; 6 of 6 go the right way. This met our marks."], "members": [{"member": "B", "note": "No value, as the reversed state had 2 of its 24 columns turn back."}, {"member": "In", "r²SCAN+rVV10": 117.4, "r²SCAN": 117.1, "PBEsol": 117.0, "LDA": 119.0}, {"member": "Ga", "r²SCAN+rVV10": 121.4, "r²SCAN": 121.1, "PBEsol": 120.5, "LDA": 122.5}], "agreement": {"margin": 0.3, "all methods": {"on_each_member's_sign": {"agree": 2, "disagree": 0}, "on_each_pair's_order": {"agree": 1, "disagree": 0}}, "r²SCAN against r²SCAN+rVV10": {"on_each_member's_sign": {"agree": 2, "disagree": 0}, "on_each_pair's_order": {"agree": 1, "disagree": 0}, "mean_difference": -0.3, "mean_absolute_difference_as_percent_of_the_mean_size": 0.3, "mean_absolute_difference_in_changes_between_members_as_percent_of_their_mean_size": 0.0}, "PBEsol against r²SCAN+rVV10": {"on_each_member's_sign": {"agree": 2, "disagree": 0}, "on_each_pair's_order": {"agree": 1, "disagree": 0}, "mean_difference": -0.65, "mean_absolute_difference_as_percent_of_the_mean_size": 0.5, "mean_absolute_difference_in_changes_between_members_as_percent_of_their_mean_size": 12.5}, "LDA against r²SCAN+rVV10": {"on_each_member's_sign": {"agree": 2, "disagree": 0}, "on_each_pair's_order": {"agree": 1, "disagree": 0}, "mean_difference": 1.35, "mean_absolute_difference_as_percent_of_the_mean_size": 1.1, "mean_absolute_difference_in_changes_between_members_as_percent_of_their_mean_size": 12.5}}}]}